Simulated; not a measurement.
{"formula": "Y2InSn2", "space_group": "P4/mbm", "property": "relaxed structure and formation energy", "method": {"name": "r²SCAN", "program": "dft", "known_error": "On alloys and other crystals with few anions or none in our tests, it missed measured formation enthalpies by 0.05 eV per atom and volumes by 1.5% on average. Its competing phases and elements may have used any of our builds. Put on one zero, their energies agreed within 0.13 meV per atom in nine of ten, but about one magnetic run in fifty ended in another state."}, "notes": ["A learned potential took the relaxation's first steps, and DFT finished it. No distortion of lower symmetry was looked for, except any that an order of spins or orbitals brings, so the crystal may be unstable against one.", "The values with spin–orbit coupling rest on a further run, with no atom moved. All the others leave it out.", "The hull is built from a list of measured and predicted phases of these elements, in the same method. Most of those were relaxed by a learned potential and then loosely by DFT, which in a few left the potential's cell as it was.", "In our tests the cohesive energies of 22 transition metals missed by 0.4 eV per atom on average, and a compound carries its elements' errors in proportion.", "The states at the Fermi level are averaged over about 0.1 eV.", "The formation energy is relative to hcp Y (ferromagnetic in r²SCAN, unlike the real metal; the moments lower that metal by about 40 meV per Y atom), tetragonal In and grey Sn.", "Our list of phases has no other structure of this formula, so none was compared.", "r²SCAN puts grey tin, the reference for Sn, about 0.1 eV per atom too far below white tin, the metal (against the real difference in Mehl et al., arXiv:2010.07168). So a metal's formation energy can be about 0.1 eV too high for each Sn atom, as our fit to measured intermetallics also finds, with a wide scatter. That changes its energy above the hull only where elemental Sn is a competing phase."], "caution": "Some of these results are doubtful; see the notes after them.", "values": {"formation_energy_eV_per_atom": -0.655, "energy_above_hull_meV_per_atom": 68, "cohesive_energy_eV_per_atom": 4.09, "band_gap_eV": 0.0, "states_at_fermi_level_per_eV_per_atom": 0.49, "unenhanced_sommerfeld_coefficient_mJ_per_K2_per_mol_of_atoms": 1.15, "density_g_per_cm3": 6.53, "volume_Å3_per_atom": 26.95, "magnetic_order": "none", "formation_energy_with_spin_orbit_eV_per_atom": -0.658, "band_gap_with_spin_orbit_eV": 0.0, "states_at_fermi_level_with_spin_orbit_per_eV_per_atom": 0.49, "dimensions_of_bonding": 3, "is_polar": false, "nearest_neighbours_Å": {"Sn–Sn": 2.86, "In–Sn": 3.07, "Y–Sn": 3.08}, "neighbours": {"Y": "6 Sn (2 at 3.08 and 4 at 3.27 Å) and 4 In at 3.63 Å", "In": "4 Sn at 3.07 Å and 8 Y at 3.63 Å", "Sn": "1 Sn at 2.86 Å, 2 In at 3.07 Å and 6 Y (2 at 3.08 and 4 at 3.27 Å)"}, "shortest_distances_of_other_pairs_Å": {"Y–Y": 3.88}, "lowest_mixture_of_other_formulas": [{"formula": "YSn", "space_group": "Cmcm", "share_of_atoms": 0.533, "formation_energy_eV_per_atom": -0.853, "structure_is_by_analogy": true}, {"formula": "YIn3", "space_group": "Pm-3m", "share_of_atoms": 0.267, "formation_energy_eV_per_atom": -0.528, "structure_is_from": "the Materials Project"}, {"formula": "YSn2", "space_group": "Cmcm", "share_of_atoms": 0.2, "formation_energy_eV_per_atom": -0.639, "structure_is_from": "the Materials Project"}], "energy_above_that_mixture_meV_per_atom": 68}, "structure": {"cell": {"a": 7.809, "c": 4.419}, "sites": [["Y", "4g", 0.1757, 0.6757, 0], ["In", "2b", 0, 0, 0.5], ["Sn", "4h", 0.3706, 0.8706, 0.5]], "relaxed_in": "r²SCAN", "before_relaxation": {"source": "a calculated one from the Alexandria database", "space_group": "P4/mbm", "cell": {"a": 7.845, "c": 4.42}, "sites": [["Y", "4g", 0.175, 0.675, 0], ["In", "2b", 0, 0, 0.5], ["Sn", "4h", 0.3701, 0.8701, 0.5]]}}, "notes_on_the_results": {"notes": ["In a separate calculation of its elastic constants at 0 K, a strain lowered the structure's energy, so it came out mechanically unstable. These values are for it undistorted.", "No lower state came from starting with parallel or opposed spins."]}, "run_times": {"relaxation_and_ground_state": ["The learned potential PET-MAD, first guess at the structure, which DFT may not use (10 atoms): 15 s on 4 vCPUs (Intel Xeon).", "r²SCAN single point, 8 runs (10 atoms): from 8 s (128 k-points, light settings) to 24 s (128 k-points, spin-polarised, light settings) on 4 vCPUs (AMD EPYC), summing to 2.2 min.", "r²SCAN single point, 3 runs (20 atoms, 64 k-points, spin-polarised, light settings): 5 to 13 s each on 16 vCPUs (AMD EPYC), summing to 26 s.", "r²SCAN relaxation, 2 runs (10 atoms): 8 s (160 k-points, 4 steps) and 11 s (350 k-points, 5 steps) on 16 vCPUs (AMD EPYC).", "r²SCAN single point with band energies (10 atoms, 160 k-points, bands at 90 k-points): 7 s on 16 vCPUs (AMD EPYC).", "r²SCAN single point with density of states (10 atoms, 64 k-points, 512-point k-mesh for the density of states): 16 s on 4 vCPUs (AMD EPYC).", "r²SCAN+SOC single point with density of states (10 atoms, 64 k-points, 512-point k-mesh for the density of states): 15 s on 16 vCPUs (AMD EPYC).", "Together these used 29 vCPU-minutes."]}}